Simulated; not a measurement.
{"formula": "Ce3Pd3Bi4", "space_group": "I-43d", "property": "relaxed structure and ground state", "method": {"name": "r²SCAN+D3", "program": "dft", "in_general": "The crystal is relaxed with density functional theory in a plane-wave PAW code, using r²SCAN+D3, with spin. That is r²SCAN, a meta-GGA functional, with the D3(BJ) correction for dispersion forces. DFT starts from a learned potential's guess (PET-MAD or PET-OMat) where that lies near the starting structure, and from the starting structure too where the guess goes far. A few collinear magnetic orders are tried wherever a moment survives, and the relaxation keeps the starting symmetry unless such an order lowers it. All this is at 0 K, for perfectly ordered crystals, without zero-point energy, spin–orbit coupling or a Hubbard U. D3 adds an attraction between pairs of atoms, whose strength goes by their elements and their numbers of neighbours. It is used with Becke–Johnson damping and without its three-body term. D4 has one, but its pair terms differ too, since they depend on charges and have other fitted numbers. In the binding between layers, chains or molecules, that difference outweighed the triples in about half of 38 crystals that we compared. For some elements the pairs' strength can change abruptly with the number of neighbours, which put steps of up to 75 meV per atom in the energies of their measured crystals as we scaled the cells. Such steps turned up with Cr, Mn, Fe, Co, Ni, Ge, Mo, Tc, Ru, Pd, In, Sn, W, Re, Tl and Pb, though seldom with some of them."}, "notes": ["r²SCAN leaves the 4f electron of trivalent Ce at the Fermi level, which can make an insulator a metal. A partly filled 4f shell has several states in r²SCAN, and a calculation can end in one that is up to 0.1 eV per atom above the lowest.", "The dispersion term of r²SCAN+D3 can change abruptly with an atom's number of neighbours. As we scaled measured crystals' cells, this put steps of up to 2 meV per atom in the energies of some with Pd. We didn't check this crystal or its elements' references for such a step. One could make its cell and energy wrong."], "caution": "Some of these results are doubtful; see the notes after them.", "structure": {"cell": {"a": 10.029}, "sites": [["Ce", "12a", 0.375, 0, 0.25], ["Pd", "12b", 0.875, 0, 0.25], ["Bi", "16c", 0.0844, 0.0844, 0.0844]], "relaxed_in": "r²SCAN+D3", "starting_structure": "a calculated one from the Materials Project", "before_relaxation": {"space_group": "I-43d", "cell": {"a": 10.017}, "sites": [["Ce", "12a", 0.375, 0, 0.25], ["Pd", "12b", 0.875, 0, 0.25], ["Bi", "16c", 0.0849, 0.0849, 0.0849]]}}, "values": {"volume_Å3_per_atom": 25.22, "density_g_per_cm3": 10.37, "formation_energy_eV_per_atom": -0.887, "band_gap_eV": 0.0, "magnetic_order": "ferrimagnetic", "net_spin_moment_μB_per_formula_unit": 0.8, "largest_atomic_spin_moment_μB": 0.89}, "notes_on_the_results": {"notes": ["Relaxed Ce₃Pd₃Bi₄: space group I-43d, 20 atoms in the primitive cell, 25.22 Å³ per atom, 10.37 g/cm³", "Neighbours: Ce has 4 Pd at 3.07 Å and 8 Bi (4 at 3.46 and 4 at 3.48 Å). Pd has 4 Bi at 2.81 Å and 4 Ce at 3.07 Å. Bi has 3 Pd at 2.81 Å and 6 Ce (3 at 3.46 and 3 at 3.48 Å). The shortest Bi–Bi distance is 3.73 Å.", "Formation energy: −0.887 eV per atom, from fcc Ce (space group Fm-3m), fcc Pd (space group Fm-3m, ferromagnetic in r²SCAN+D3, unlike the real metal; the moments lower it by about 10 meV per atom) and rhombohedral Bi (space group R-3m).", "Magnetism: undecided, since the lowest states are too close to rank with confidence. One has opposed spins and no net moment, and the results here are for another, which is ferrimagnetic, with a net moment of 0.80 μB per formula unit (μ₀M = 0.037 T). Spins are opposed in 2/3 of the Ce–Ce pairs at 4.69 Å and in none at 5.61 Å. The moments within atomic spheres, whose radii are about 0.4 of each atom's shortest bond and so grow with it, are Ce 0.87 and −0.89 μB.", "This is the lowest state found from nine collinear starts. On the structure to which parallel spins first relaxed, rougher runs with fewer k-points give the states these energies in meV per Ce, by the share of Ce–Ce pairs that are opposed: half at 4.68 Å and 2/3 at 5.59 Å, −68; 2/3 at 4.68 Å and half at 5.59 Å, −65; half at 4.68 Å and half at 5.59 Å, −65; half at 4.68 Å and all at 5.59 Å, −64; this order (2/3 at 4.68 Å and none at 5.59 Å), −55; parallel, 0. With each relaxed and with the full k-points, this state lies 10.0 meV per Ce below parallel spins. The order that is lowest in the list has no final run to set against this one, so the pattern of the opposed spins is in doubt. The list leaves out further states, from −62 up.", "Parallel spins gain 61 meV per Ce by a distortion that changes the crystal's symmetry, to which an opposed order led, and the comparison allows for that. Much of that gain may come from another filling of the f orbitals, and not from the atoms' moves.", "This order shifts atoms by up to 0.01 Å, which is averaged out in the structure above.", "The list is from before parallel spins gained 61 meV per Ce, so its differences hold much of that gain, and aren't couplings of the spins.", "Band gap (r²SCAN+D3): none, so it is a metal. The density of states at the Fermi level, averaged over about 0.1 eV, is 0.90 per eV per atom. Its spin polarisation is 22%, in favour of the majority spin."], "on_the_method": {"caveats": ["The order that is lowest in the list has no final run to set against this one, so the pattern of the opposed spins is in doubt.", "Its ground state is ferrimagnetic by opposed spins, unequal in size or number, on sites that are all alike in the starting structure."]}}, "run_times": {"this_calculation": ["r²SCAN+D3 single point, 4 runs (20 atoms): from 63 s (4×4×4 k-mesh, light settings) to 5.0 min (4×4×4 k-mesh, spin-polarised, light settings) on 4 vCPUs (AMD EPYC), summing to 11 min.", "r²SCAN+D3 single point, 12 runs (spin-polarised): from 1.8 min (20 atoms, 4×4×4 k-mesh, light settings) to 15 min (40 atoms, 32 k-points, light settings) on 16 vCPUs, summing to 84 min.", "r²SCAN+D3 single point, 2 runs (spin-polarised): 22 min (20 atoms, 6×6×6 k-mesh) and 70 min (40 atoms, 108 k-points) on 32 vCPUs (AMD EPYC).", "r²SCAN+D3 relaxation, 4 runs (20 atoms, spin-polarised): from 3.1 min (5×5×5 k-mesh, 5 steps) to 48 min (6×6×6 k-mesh, 4 steps) on 16 vCPUs, summing to 1.8 h.", "r²SCAN+D3 relaxation (40 atoms, 48 k-points, spin-polarised, 6 steps): 3.2 h on 32 vCPUs (AMD EPYC).", "r²SCAN+D3 relaxation, with its SCF unconverged (40 atoms, 48 k-points, spin-polarised): 63 min on 16 vCPUs (AMD EPYC).", "r²SCAN+D3 single point, with its SCF unconverged (20 atoms, 6×6×6 k-mesh, spin-polarised): 32 min on 16 vCPUs (Intel Xeon).", "r²SCAN+D3 single point, with its SCF unconverged (40 atoms, 108 k-points, spin-polarised): 2.0 h on 32 vCPUs (AMD EPYC).", "r²SCAN+D3 single point, out of memory (40 atoms, 108 k-points, spin-polarised): 3 s on 32 vCPUs (AMD EPYC).", "r²SCAN+D3 single point with band energies (20 atoms, 6×6×6 k-mesh, bands at 156 k-points, spin-polarised): 8.3 min on 32 vCPUs (AMD EPYC).", "s-dftd3, D3 dispersion energies at several volumes (20 atoms): 1 s on 4 vCPUs (AMD EPYC).", "Together these used 297 vCPU-hours."]}}